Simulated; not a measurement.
{"formula": "C11H14ClNOS", "space_group": "P2_1", "property": "orbital make-up of the electronic states", "method": {"name": "r²SCAN+rVV10, with Löwdin's projections of the states", "program": "our DFT code", "known_error": "In our tests on 61 crystals, our DFT code and VASP agreed within 0.05 eV on a centre and 1 point on a share nine times in ten, but another choice of orbitals often changes a share by 10 to 60% of itself, and typically moves a centre by 0.1 eV, or by 0.3 for an early metal's d and 0.7 for a metal's p."}, "notes": ["Our DFT code projects the states on free atoms' orbitals, made orthogonal by Löwdin's method, and our own script averages over energy, so counts and shares are approximate.", "A shell's centre is the mean energy of the middle 80% of its filled states, over all its element's atoms, and its marks are the means around their 10% and 90% points. Its count includes its share of the bonds, so a formally empty shell has one too.", "What a shell has below the lowest energy that is counted, as in the 2s bands of N, O and F, is left out, so its count can be short.", "Energies are from the valence-band top, and states are counted down to −12 eV. A shell may have gaps between its marks, so its centre is a mean and needn't be a level. Weight in a distant band can pull a mark far out, and the centre too.", "The shares of the highest filled and the lowest empty state are means over any states that are degenerate with them. Those within 0.3 eV can differ, since a flatter band nearby can outweigh that state.", "The rest of the states lies in shells that aren't named, such as most elements' outer s, or in no orbital, as between the atoms.", "The remaining notes are on the crystal's structure and ground state.", "In a crystal of molecules, the gap in r²SCAN+rVV10 was typically 35 to 45% narrower than by G₀W₀ in our tests."], "structure": {"cell": {"a": 5.308, "b": 9.87, "c": 11.183, "beta": 101.49}, "sites": [["C", "2a", 0.0371, -0.02, 0.0736], ["C", "2a", 0.1493, 0.9229, 0.3993], ["C", "2a", 0.1629, 0.1814, 0.3976], ["C", "2a", 0.2045, 0.5, 0.0123], ["C", "2a", 0.3075, 0.0493, 0.391], ["C", "2a", 0.3399, 0.0367, 0.8205], ["C", "2a", 0.2985, 0.3979, 0.096], ["C", "2a", 0.3438, 0.6209, 0.014], ["C", "2a", 0.43, 0.1403, 0.9023], ["C", "2a", 0.4722, 0.9152, 0.8207], ["C", "2a", 0.4439, 0.547, 0.5135], ["H", "2a", -0.0254, 0.1799, 0.3371], ["H", "2a", 0.0342, 0.424, 0.6653], ["H", "2a", 0.1423, 0.8855, 0.0674], ["H", "2a", 0.1112, 0.9161, 0.4917], ["H", "2a", 0.1389, 0.1968, 0.4915], ["H", "2a", 0.2565, 0.8329, 0.3823], ["H", "2a", 0.1916, 0.3042, 0.0969], ["H", "2a", 0.2698, 0.2682, 0.3726], ["H", "2a", 0.2717, 0.6997, 0.9486], ["H", "2a", 0.3266, 0.2351, 0.8977], ["H", "2a", 0.3979, 0.8359, 0.7564], ["H", "2a", 0.3236, 0.635, 0.5215], ["H", "2a", 0.3334, 0.4554, 0.5211], ["H", "2a", 0.508, 0.0492, 0.5772], ["O", "2a", 0.5159, 0.9064, 0.2284], ["N", "2a", 0.1252, 0.0699, 0.154], ["S", "2a", 0.4163, 0.045, 0.2419], ["Cl", "2a", 0.0566, 0.0613, 0.7152]], "relaxed_in": "r²SCAN+rVV10", "starting_structure": "a measured one from the Crystallography Open Database"}, "values": {"filled_shells": {"C 2p": {"electrons_per_atom": 2.9, "centre_eV": -4.75, "lower_mark_eV": -8.7, "upper_mark_eV": -1.6}, "H 1s": {"electrons_per_atom": 0.7, "centre_eV": -4.97, "lower_mark_eV": -8.6, "upper_mark_eV": -2.9}, "O 2p": {"electrons_per_atom": 4.8, "centre_eV": -2.8, "lower_mark_eV": -6.4, "upper_mark_eV": -0.3}, "N 2p": {"electrons_per_atom": 3.4, "centre_eV": -3.37, "lower_mark_eV": -7.5, "upper_mark_eV": -1.0}, "S 3p": {"electrons_per_atom": 2.6, "centre_eV": -4.67, "lower_mark_eV": -8.2, "upper_mark_eV": -0.4}, "Cl 3p": {"electrons_per_atom": 5.1, "centre_eV": -3.31, "lower_mark_eV": -6.7, "upper_mark_eV": -1.6}}, "shares_within_0.3_eV_of_the_valence_band_top_percent": {"C 2p": 33, "O 2p": 31, "S 3p": 17, "N 2p": 4, "Cl 3p": 4, "H 1s": 3, "the rest": 8}, "shares_within_0.3_eV_of_the_conduction_band_bottom_percent": {"C 2p": 68, "N 2p": 19, "Cl 3p": 2, "S 3p": 2, "H 1s": 1, "O 2p": 1, "the rest": 6}, "shares_of_the_highest_filled_state_percent": {"C 2p": 32, "O 2p": 30, "S 3p": 18, "N 2p": 6, "Cl 3p": 4, "H 1s": 3, "the rest": 8}, "shares_of_the_lowest_empty_state_percent": {"C 2p": 69, "N 2p": 18, "Cl 3p": 2, "S 3p": 2, "H 1s": 1, "O 2p": 1, "the rest": 7}}, "ground_state": {"method": "r²SCAN+rVV10", "program": "our DFT code", "energy_above_hull_meV_per_atom": 220, "magnetic_order": "none"}, "notes_on_the_results": {"notes": ["The remaining notes are on the crystal's structure and ground state.", "Its volume ends 10% smaller than in the measured structure from which it began. The calculation leaves out thermal and zero-point expansion."]}, "run_times": {"this_property": ["Our DFT code, r²SCAN+rVV10 single point with density of states (58 atoms, 45 k-points, 330-point k-mesh for the density of states): 2.6 min on 16 vCPUs (AMD EPYC)."]}}